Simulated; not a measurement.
{"formula": "Sc6C2NS3", "space_group": "C2/m", "property": "electric field gradients and quadrupole couplings", "method": {"name": "r²SCAN", "program": "dft", "known_error": "In our tests on 74 crystals, 83 quadrupole couplings of various elements lay typically 10% from the measured ones, and within 25% four times in five, though small ones can be far off."}, "notes": ["The gradients are for atoms at rest. Vzz is the tensor's principal value of largest size. A coupling is the size of eQVzz/h, for the isotope's tabulated quadrupole moment Q (Stone, IAEA, INDC(NDS)-0833, 2021). A site's number counts its element's sites in the structure's order."], "caution": "Some of these results are doubtful; see the notes after them.", "values": {"sites": {"Sc1": {"Vzz_1e21_V_per_m2": 1.57, "asymmetry": 0.4, "Vzz_axis": "towards a neighbouring N", "isotope": "45Sc", "quadrupole_coupling_size_MHz": 8.37, "highest_NQR_line_MHz": 1.76}, "Sc2": {"Vzz_1e21_V_per_m2": 1.58, "asymmetry": 0.39, "Vzz_axis": "towards a neighbouring N", "isotope": "45Sc", "quadrupole_coupling_size_MHz": 8.41, "highest_NQR_line_MHz": 1.77}, "C": {"Vzz_1e21_V_per_m2": 0.19, "asymmetry": 0.0}, "N": {"Vzz_1e21_V_per_m2": 0.15, "asymmetry": 0.23, "isotope": "14N", "quadrupole_coupling_size_MHz": 0.073, "highest_NQR_line_MHz": 0.059}, "S1": {"Vzz_1e21_V_per_m2": 1.87, "asymmetry": 0.11, "isotope": "33S", "quadrupole_coupling_size_MHz": 3.15, "highest_NQR_line_MHz": 1.58}, "S2": {"Vzz_1e21_V_per_m2": 1.82, "asymmetry": 0.08, "isotope": "33S", "quadrupole_coupling_size_MHz": 3.06, "highest_NQR_line_MHz": 1.53}}}, "structure": {"cell": {"a": 5.931, "b": 10.272, "c": 6.187, "beta": 108.62}, "sites": [["Sc", "4i", 0.2643, 0, 0.7926], ["Sc", "8j", 0.2356, 0.1667, 0.2071], ["C", "4g", 0, 0.3332, 0], ["N", "2a", 0, 0, 0], ["S", "2d", 0, 0.5, 0.5], ["S", "4h", 0, 0.1667, 0.5]], "relaxed_in": "r²SCAN", "starting_structure": "a calculated one from the Alexandria database"}, "ground_state": {"method": "r²SCAN", "program": "dft", "energy_above_hull_meV_per_atom": 4, "magnetic_order": "none"}, "notes_on_the_results": {"notes": ["At C, N, S1 and S2, a coarser mesh of k-points may change the gradient by up to a quarter, or by 0.04 × 10²¹ V/m² where it is small."]}, "run_times": {"this_property": ["r²SCAN single point with electric field gradients, 2 runs (12 atoms): 9 s (567 k-points) and 16 s (1,210 k-points) on 16 vCPUs (AMD EPYC)."]}}